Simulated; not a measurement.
{"formula": "Ba2AlSbSe5", "space_group": "Cmc2_1", "property": "Pockels effect", "method": {"name": "r²SCAN perturbation theory for χ⁽²⁾, the Raman tensors and the Born charges, and r²SCAN+rVV10 finite displacements for the vibrations at Γ, in a clamped cell at 0 K and at low optical frequency", "program": "The DFT code, with our own scripts for combining those by Veithen, Gonze and Ghosez's formula", "known_error": "In our tests on ten bulk crystals with gaps over 1.5 eV in r²SCAN, a main entry was typically 16% from the measured one and 0.6 to 1.3 times it, but three or four times off against films of AlN and GaN, and other entries were rougher."}, "notes": ["r is in Voigt's notation, with x, y and z along a, b and c. Symmetry gives the entries that aren't listed, and all change sign in the inverted crystal.", "Each largest value is over all polarisations of the light and directions of the field. The field's sense, which isn't given, is the one that makes r positive, and its parts' signs follow that.", "A field E changes the refractive index n by −n³rE/2.", "The values leave out spin–orbit coupling.", "The remaining notes are on the crystal's structure and ground state.", "The gap in r²SCAN+rVV10 is typically 20 to 30% too narrow, by our tests."], "structure": {"cell": {"a": 4.199, "b": 18.597, "c": 13.451}, "sites": [["Ba", "4a", 0, 0.1157, 0], ["Ba", "4a", 0, 0.1297, 0.3587], ["Al", "4a", 0, 0.4472, 0.2663], ["Sb", "4a", 0, 0.2039, 0.6548], ["Se", "4a", 0, 0.0251, 0.6747], ["Se", "4a", 0, 0.291, 0.0149], ["Se", "4a", 0, 0.3207, 0.3102], ["Se", "4a", 0, 0.3435, 0.6776], ["Se", "4a", 0, 0.494, 0.9211]], "relaxed_in": "r²SCAN+rVV10", "starting_structure": "a calculated one from the Alexandria database"}, "values": {"largest_r_pm_per_V": 63.2, "largest_n3r_pm_per_V": 1222, "largest_n3r_over_the_permittivity_along_the_field_pm_per_V": 12.5, "of_the_largest_r": {"light_polarised": "at θ = 45° from z and φ = 0° from x", "field": "at θ = 88° from z and φ = 0° from x", "electrons_part_pm_per_V": 0.73, "ions_part_pm_per_V": 62.5, "clamped_permittivity_along_the_field": 198.0, "vibrations_that_give_most": [{"frequency_cm-1": 25, "part_pm_per_V": 60.0, "kinetic_energy": "76% on Sb and 21% on Se"}]}, "of_the_largest_n3r_over_the_permittivity": {"light_polarised": "at θ = 50° from z and φ = 0° from x", "field": "at θ = 15° from z and φ = 0° from x", "refractive_index": 2.699, "r_pm_per_V": 18.3, "electrons_part_pm_per_V": 0.79, "ions_part_pm_per_V": 17.5, "clamped_permittivity_along_the_field": 28.9, "vibrations_that_give_most": [{"frequency_cm-1": 25, "part_pm_per_V": 15.8, "kinetic_energy": "76% on Sb and 21% on Se"}]}, "r_pm_per_V": {"r51": -63.2, "r23": -3.46, "r33": -2.1, "r13": -1.54, "r42": -0.06}, "electrons_parts_pm_per_V": {"r51": -0.72, "r23": -0.67, "r33": -0.7, "r13": -0.56, "r42": -0.7}, "ions_parts_pm_per_V": {"r51": -62.4, "r23": -2.79, "r33": -1.4, "r13": -0.97, "r42": 0.64}, "refractive_indices_for_light_polarised": {"along a": 2.844, "along b": 2.585, "along c": 2.525}}, "ground_state": {"method": "r²SCAN+rVV10", "program": "dft", "energy_above_hull_meV_per_atom": 13, "magnetic_order": "none"}, "notes_on_the_results": {"notes": ["The electrons' response keeps r²SCAN's own gap, which is about 1.7 eV on its k-mesh, though a mesh can miss the band edges. The cell is clamped, as above its acoustic resonances, so the part that a piezoelectric strain adds is left out.", "An assumed error of 0.06 eV/Å² in the force constants could change the largest r by about 14.4 pm/V.", "The product n³r is largest for about the same light and field as r.", "An assumed error of 0.06 eV/Å² in the force constants could change the r in the largest n³r over the permittivity by about 3.90 pm/V."]}, "run_times": {"this_property": ["r²SCAN DFPT Raman tensors and χ⁽²⁾ with their ground state (18 atoms, 20 k-points, 135-point k-mesh for the density and further k-points of its own for the field's response): 17 min on 16 vCPUs (Intel Xeon).", "r²SCAN+rVV10 finite-difference Γ-point phonons with their ground state (18 atoms, 40 k-points): 7.8 min on 16 vCPUs (Intel Xeon).", "r²SCAN DFPT permittivity and Born charges with their ground state (18 atoms, 40 k-points, further k-points of its own for the field's response): 2.3 min on 16 vCPUs (Intel Xeon).", "Together these used 7.2 vCPU-hours."]}}